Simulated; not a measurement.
{"material": "amorphous SiO₂/largely crystalline HfO₂ with an oxide layer of 50% Ra and 50% Zr", "family": "dipole layers between amorphous silica and largely crystalline hafnia", "design": {"dopant": "Zr", "codopant": "Ra", "share": 50}, "added_cations_1e14_per_cm2": {"Ra": 3.63, "Zr": 3.63}, "method": "Learned potentials made this structure. NEP89 quenched the two films, and PET-MAD relaxed them, and then, with every mass set to 25 u, melted the middle of the stack at 5000 K, held it at 3200 K for 4.5 ps, cooled it to 1400 K in 9 ps and then to 100 K, and relaxed it. r²SCAN at 500 eV (PAW, Γ point, dipole correction) then relaxed it for up to 12 steps, towards 0.12 eV/Å. Atoms tagged 0 stayed where the potentials put them, and those tagged 2 moved as one body. The undoped stacks' and crystalline oxides' values were calculated beforehand in the DFT code, with the same PAW files. A threshold shift is the vacuum step of a blank, which is the same stack with a layer of HfO₂, less this stack's.", "check_against_measurements": "This method missed its check: for six elements, differences between mean shifts were 0.32 V off, where 0.25 was allowed and predicting no change gives 0.44. That supports a large change's direction, and not its size. The other quantities are unchecked. No measured shift was compared for Ra. No measured shift was compared for Zr.", "limits": "There is no silicon channel, gate metal or fixed charge, and the layer was put at the interface by hand. The potentials have no explicit long-range electrostatics. PET-MAD's energies favour large dipoles more than r²SCAN's do, so it probably exaggerates differences between layers. The slab's free faces can set its gap. The melt's height is fixed by an assumed volume for each oxide, which the added thickness mostly repeats.", "note": "This is one small glass. Its step scatters from glass to glass by 0.6 to 1.2 V, depending on the layer, so only the mean of many is a prediction. A state's shares are as the DFT code divides it among the atoms, and another division would give other shares.", "zero_of_the_shifts": "The blank only adds HfO₂ to HfO₂, which should shift nothing, yet its vacuum step lies 0.26 ± 0.05 V from that of the stack with no layer, for an unknown cause. So the zero of these shifts is unsure by about that much, and those from the blank were mostly more negative than the measured ones.", "threshold_shift_of_all_cells_V": {"mean": -0.737, "standard_error": 0.071, "cells": 128, "mean_from_the_stack_with_no_layer": -0.472}, "r2SCAN": {"vacuum_step_hafnia_less_silica_eV": 1.213, "slab_gap_eV": 2.899, "highest_filled_state_shares": {"O": 0.93, "Si": 0.0, "Hf": 0.02, "Zr": 0.03, "Ra": 0.02}, "lowest_empty_state_shares": {"O": 0.69, "Si": 0.24, "Hf": 0.0, "Zr": 0.06, "Ra": 0.01}, "threshold_shift_V": -2.49, "largest_force_left_eV_per_angstrom": 0.582, "dopants": {"Ra": {"effective_coordination_number": 6.98, "oxygen_bond_angstrom": 2.854, "share_of_its_oxygens_on_Si": 0.18, "share_of_its_oxygens_on_Hf": 0.64}, "Zr": {"effective_coordination_number": 4.26, "oxygen_bond_angstrom": 2.026, "share_of_its_oxygens_on_Si": 0.28, "share_of_its_oxygens_on_Hf": 0.5}}, "Si_O_Si_bridges": 44, "oxygens_on_one_Si": 7, "O_O_bonds": 0}, "structure_from_the_learned_potentials": {"cell_angstrom": [10.5, 10.5, 30.0], "elements": "O O O O O O Si O Si Si Si O O O O O Si Si Si O O O O O O Si Si Si O O O Si O O O O Si O O O O Si O O O O Si Si O O Si Si O O Si O O O O O Si Si Si Si O O O Si O O O Si O O Hf O O Hf Hf Hf O O O Hf O O O O Hf O O O Hf O O Hf O O O O Hf O Hf O O Hf O O O O O O Hf Hf Hf O Hf Hf O O O Hf Hf O Hf O O O Hf O Hf O O O O O O O O Hf Hf O O Hf O Zr O Zr Ra O O Zr O O O O O O Ra O O Ra Ra Zr", "tags": "01000110010010111010110110011101111010000110111101110000110000011010101022221112112112212212212122211122122221112211111112221112121121212122221111111111111111111111", "positions_angstrom": [[2.609, 7.785, 8.373], [8.559, 3.729, 11.994], [5.663, 5.964, 8.59], [4.306, 8.141, 6.425], [8.296, 1.01, 6.261], [6.62, 7.479, 12.33], [7.692, 10.236, 11.645], [8.242, 5.737, 7.585], [5.286, 4.387, 8.524], [0.562, 2.937, 14.133], [10.488, 8.053, 6.539], [6.395, 3.799, 7.514], [9.156, 6.233, 12.065], [2.153, 3.563, 5.805], [5.035, 3.903, 10.03], [1.614, 10.009, 8.874], [9.837, 4.726, 11.878], [8.825, 5.439, 6.098], [1.31, 8.405, 9.018], [3.838, 4.085, 7.862], [4.594, 1.194, 10.086], [0.346, 4.14, 12.989], [0.274, 1.742, 6.095], [8.6, 1.043, 11.536], [0.216, 0.623, 17.014], [6.728, 1.001, 6.592], [0.624, 3.317, 6.339], [2.112, 9.619, 13.213], [7.736, 6.883, 9.916], [0.039, 10.411, 10.763], [6.477, 1.127, 8.22], [5.669, 0.268, 9.316], [10.212, 1.526, 14.04], [6.672, 10.04, 10.404], [6.591, 2.363, 11.149], [6.797, 8.0, 7.609], [0.02, 3.37, 9.368], [1.538, 8.068, 6.021], [9.853, 0.628, 8.289], [2.889, 5.972, 6.35], [6.051, 10.086, 6.168], [10.48, 8.982, 11.425], [0.964, 2.096, 9.79], [4.785, 4.361, 5.445], [2.362, 0.498, 12.38], [0.093, 4.615, 10.426], [5.015, 2.549, 10.88], [0.532, 0.593, 9.397], [9.567, 6.902, 5.801], [8.941, 2.86, 9.592], [3.277, 1.622, 13.155], [7.942, 7.184, 11.482], [9.976, 4.324, 5.769], [4.895, 9.647, 8.489], [7.15, 6.618, 8.402], [6.222, 2.207, 5.608], [7.002, 0.748, 16.869], [0.868, 7.974, 10.539], [7.487, 4.775, 5.336], [0.604, 3.731, 7.893], [3.409, 4.463, 6.328], [5.507, 8.925, 7.171], [6.265, 3.812, 5.894], [8.18, 2.52, 11.004], [3.329, 8.621, 12.899], [0.049, 7.833, 8.19], [5.189, 8.756, 15.097], [2.859, 7.511, 6.789], [8.768, 8.781, 11.526], [9.984, 9.557, 6.19], [6.952, 10.128, 13.042], [9.77, 0.587, 6.682], [8.988, 3.62, 22.65], [1.995, 8.871, 22.657], [7.238, 10.285, 23.136], [3.738, 1.225, 24.664], [2.009, 7.228, 19.054], [3.738, 0.76, 19.242], [2.009, 3.291, 20.563], [5.49, 2.372, 24.238], [7.709, 5.977, 16.969], [3.716, 6.083, 17.271], [3.743, 8.916, 24.616], [0.239, 0.763, 19.152], [3.811, 7.519, 20.724], [1.991, 6.149, 22.848], [7.241, 6.476, 24.66], [9.181, 7.386, 18.71], [7.24, 5.034, 23.134], [1.99, 3.621, 22.653], [0.212, 2.202, 20.651], [5.493, 3.618, 22.651], [3.739, 10.284, 23.139], [2.012, 1.964, 18.901], [8.99, 8.869, 22.654], [7.255, 5.932, 19.287], [0.241, 6.475, 24.662], [5.488, 0.897, 22.85], [7.24, 1.226, 24.66], [8.915, 2.048, 18.835], [9.415, 6.932, 16.807], [5.62, 4.697, 19.013], [8.989, 2.372, 24.235], [3.741, 3.667, 24.61], [3.744, 10.018, 20.952], [1.992, 7.62, 24.24], [1.99, 0.899, 22.849], [0.239, 1.227, 24.662], [3.742, 6.474, 24.66], [3.739, 2.195, 20.751], [7.378, 7.476, 20.645], [3.793, 4.71, 20.973], [0.24, 10.286, 23.138], [3.74, 5.034, 23.134], [9.049, 8.688, 20.531], [8.922, 10.02, 19.004], [5.472, 3.345, 20.534], [0.385, 5.974, 19.366], [0.249, 4.719, 21.006], [4.393, 0.725, 13.951], [7.266, 4.764, 20.98], [5.491, 7.621, 24.236], [1.99, 2.372, 24.238], [0.239, 8.917, 24.613], [5.54, 8.604, 20.557], [1.976, 9.916, 18.987], [3.827, 0.573, 17.138], [8.99, 0.896, 22.848], [2.02, 8.624, 20.561], [5.488, 8.869, 22.651], [7.222, 0.827, 19.295], [7.244, 10.031, 20.983], [5.491, 6.146, 22.845], [5.542, 9.917, 19.02], [7.238, 8.918, 24.61], [0.214, 7.474, 20.772], [7.24, 3.669, 24.612], [2.2, 2.526, 14.006], [0.237, 3.668, 24.609], [0.24, 5.036, 23.135], [8.991, 7.621, 24.239], [8.991, 6.148, 22.848], [0.238, 10.034, 20.926], [9.006, 3.356, 20.529], [7.258, 2.234, 20.767], [5.244, 1.146, 15.923], [0.592, 9.006, 12.901], [5.316, 8.915, 13.262], [8.174, 3.308, 16.512], [5.482, 1.964, 18.955], [0.5, 5.98, 17.178], [10.427, 10.427, 15.314], [5.622, 7.246, 18.931], [1.824, 9.954, 14.776], [0.248, 3.597, 15.533], [5.319, 2.99, 15.828], [2.016, 4.679, 19.105], [9.038, 4.786, 19.053], [2.7, 3.769, 16.662], [9.528, 8.631, 15.714], [4.048, 2.649, 12.152], [6.779, 8.657, 16.99], [2.715, 8.34, 16.735], [3.848, 6.025, 19.224]]}, "structure_after_r2SCAN": {"cell_angstrom": [10.5, 10.5, 30.0], "elements": "O O O O O O Si O Si Si Si O O O O O Si Si Si O O O O O O Si Si Si O O O Si O O O O Si O O O O Si O O O O Si Si O O Si Si O O Si O O O O O Si Si Si Si O O O Si O O O Si O O Hf O O Hf Hf Hf O O O Hf O O O O Hf O O O Hf O O Hf O O O O Hf O Hf O O Hf O O O O O O Hf Hf Hf O Hf Hf O O O Hf Hf O Hf O O O Hf O Hf O O O O O O O O Hf Hf O O Hf O Zr O Zr Ra O O Zr O O O O O O Ra O O Ra Ra Zr", "tags": "01000110010010111010110110011101111010000110111101110000110000011010101022221112112112212212212122211122122221112211111112221112121121212122221111111111111111111111", "positions_angstrom": [[2.609, 7.785, 8.373], [8.923, 3.637, 12.085], [5.663, 5.964, 8.59], [4.306, 8.141, 6.425], [8.296, 1.01, 6.261], [6.829, 7.531, 12.318], [7.852, 10.22, 11.531], [8.242, 5.737, 7.585], [5.286, 4.387, 8.524], [1.07, 3.373, 14.521], [10.488, 8.053, 6.539], [6.395, 3.799, 7.514], [9.317, 6.205, 11.988], [2.153, 3.563, 5.805], [5.074, 3.823, 9.993], [1.608, 10.005, 8.762], [10.121, 4.728, 12.006], [8.825, 5.439, 6.098], [1.315, 8.414, 9.014], [3.838, 4.085, 7.862], [4.831, 1.137, 10.257], [0.593, 4.371, 13.227], [0.274, 1.742, 6.095], [8.73, 1.038, 11.33], [1.431, 0.868, 17.356], [6.728, 1.001, 6.592], [0.624, 3.317, 6.339], [2.251, 9.783, 13.48], [7.8, 6.894, 9.885], [0.265, 10.455, 10.8], [6.477, 1.127, 8.22], [5.761, 0.212, 9.336], [10.698, 2.021, 14.699], [6.882, 9.943, 10.253], [6.781, 2.569, 11.231], [6.797, 8.0, 7.609], [0.155, 3.404, 9.42], [1.538, 8.068, 6.021], [9.853, 0.628, 8.289], [2.889, 5.972, 6.35], [6.051, 10.086, 6.168], [10.687, 9.04, 11.498], [1.075, 2.082, 9.706], [4.785, 4.361, 5.445], [2.547, 0.709, 12.728], [0.395, 4.553, 10.55], [5.197, 2.561, 10.973], [0.578, 0.597, 9.368], [9.567, 6.902, 5.801], [9.062, 2.992, 9.606], [3.58, 1.788, 13.42], [8.114, 7.184, 11.453], [9.976, 4.324, 5.769], [4.895, 9.647, 8.489], [7.15, 6.618, 8.402], [6.222, 2.207, 5.608], [8.463, 0.748, 16.196], [0.958, 7.995, 10.539], [7.487, 4.775, 5.336], [0.604, 3.731, 7.893], [3.409, 4.463, 6.328], [5.507, 8.925, 7.171], [6.265, 3.812, 5.894], [8.361, 2.581, 11.034], [3.503, 8.805, 13.144], [0.049, 7.833, 8.19], [5.749, 8.799, 15.076], [2.859, 7.511, 6.789], [8.964, 8.802, 11.492], [9.984, 9.557, 6.19], [7.085, 10.258, 12.902], [9.77, 0.587, 6.682], [10.601, 3.866, 22.952], [3.608, 9.117, 22.959], [8.851, 10.531, 23.437], [5.351, 1.471, 24.966], [3.568, 7.534, 19.352], [5.356, 0.996, 19.434], [3.625, 3.575, 20.797], [7.103, 2.618, 24.54], [8.997, 6.225, 17.419], [5.285, 6.548, 17.51], [5.357, 9.162, 24.917], [1.806, 1.04, 19.443], [5.363, 7.78, 21.023], [3.604, 6.395, 23.149], [8.854, 6.722, 24.961], [10.638, 7.583, 19.078], [8.853, 5.281, 23.436], [3.604, 3.867, 22.955], [1.822, 2.483, 20.882], [7.106, 3.864, 22.953], [5.352, 10.53, 23.44], [3.619, 2.245, 19.082], [10.603, 9.115, 22.955], [8.838, 6.227, 19.653], [1.855, 6.722, 24.964], [7.102, 1.144, 23.152], [8.854, 1.472, 24.962], [10.397, 2.305, 19.182], [10.721, 7.086, 17.161], [7.229, 4.918, 19.288], [10.602, 2.619, 24.537], [5.354, 3.913, 24.911], [5.348, 10.294, 21.189], [3.605, 7.866, 24.541], [3.604, 1.145, 23.151], [1.853, 1.473, 24.964], [5.355, 6.72, 24.962], [5.347, 2.444, 20.932], [8.946, 7.729, 21.052], [5.374, 4.96, 21.244], [1.853, 10.532, 23.44], [5.354, 5.281, 23.435], [10.623, 8.913, 20.852], [10.506, 10.282, 19.376], [7.063, 3.604, 20.819], [1.953, 6.266, 19.647], [1.876, 4.98, 21.284], [4.762, 0.927, 14.14], [8.861, 5.0, 21.288], [7.104, 7.867, 24.537], [3.603, 2.618, 24.539], [1.852, 9.163, 24.915], [7.109, 8.848, 20.869], [3.531, 10.22, 19.26], [5.476, 0.528, 17.319], [10.603, 1.142, 23.149], [3.598, 8.913, 20.849], [7.102, 9.116, 22.952], [8.826, 1.035, 19.784], [8.838, 10.248, 21.353], [7.104, 6.393, 23.147], [7.208, 10.153, 19.315], [8.851, 9.164, 24.912], [1.793, 7.735, 21.071], [8.853, 3.915, 24.913], [2.673, 2.878, 14.247], [1.85, 3.914, 24.91], [1.853, 5.282, 23.437], [10.604, 7.867, 24.54], [10.604, 6.394, 23.149], [1.845, 10.293, 21.226], [10.593, 3.626, 20.82], [8.831, 2.478, 21.183], [6.437, 1.158, 15.756], [0.83, 9.079, 12.933], [5.509, 8.981, 13.296], [8.895, 3.582, 17.037], [7.182, 2.185, 19.198], [2.011, 6.418, 17.482], [10.722, 10.838, 15.985], [7.197, 7.458, 19.34], [1.915, 10.03, 15.015], [0.994, 4.271, 15.81], [6.374, 2.993, 15.975], [3.588, 4.961, 19.328], [10.626, 5.042, 19.35], [3.74, 4.232, 16.795], [10.38, 8.788, 16.27], [4.264, 2.714, 12.242], [7.496, 8.512, 17.018], [3.629, 8.804, 16.954], [5.384, 6.329, 19.451]]}, "run_times": ["melt and quench of 2 cells with the learned potential PET-MAD, 64 runs (164 atoms): 1,951 to 5,797 s each on 4 vCPUs (AMD EPYC, Intel Xeon).", "r²SCAN relaxation, 128 runs (164 atoms): 260 to 1,866 s each on 16 vCPUs (AMD EPYC, Intel Xeon).", "HSE06 single point, 4 runs (164 atoms): 632 to 1,075 s each on 16 vCPUs (AMD EPYC, Intel Xeon)."]}